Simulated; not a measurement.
{"formula": "ScCu5Au6", "space_group": "Cmmm", "property": "Mössbauer parameters", "of": {"nucleus": "197Au"}, "method": {"name": "r²SCAN", "program": "dft", "known_error": "Those of linear gold(I) were 11 to 38% too small, and those of square-planar gold(III) up to 1.9 mm/s off, most of all where the measured one is near zero."}, "notes": ["Spin–orbit coupling is left out, which can move the gradients at and beside Au. In our tests it moved some heavy elements' by next to nothing, and Bi's in Bi₂Se₃ by over half.", "The line was fitted to shifts from −1.47 to +2.45 mm/s, so one outside that range may be further off."], "caution": "Some of these results are doubtful; see the notes after them.", "values": {"sites": {"Au1": {"isomer_shift_mm_per_s": null, "quadrupole_splitting_mm_per_s": -0.95, "Vzz_1e21_V_per_m2": -8.87, "asymmetry": 0.18, "Vzz_axis": "along b"}, "Au2": {"isomer_shift_mm_per_s": null, "quadrupole_splitting_mm_per_s": 0.86, "Vzz_1e21_V_per_m2": 8.07, "asymmetry": 0.01, "Vzz_axis": "at 57° to its shortest bond (to Cu)"}}}, "structure": {"cell": {"a": 4.113, "b": 12.341, "c": 7.217}, "sites": [["Sc", "2a", 0, 0, 0], ["Cu", "2d", 0, 0, 0.5], ["Cu", "4i", 0, 0.3288, 0], ["Cu", "4j", 0, 0.3381, 0.5], ["Au", "4l", 0, 0.5, 0.2565], ["Au", "8n", 0, 0.1693, 0.2599]], "relaxed_in": "r²SCAN", "starting_structure": "a calculated one from the Alexandria database"}, "ground_state": {"method": "r²SCAN", "program": "dft", "energy_above_hull_meV_per_atom": 74, "magnetic_order": "none"}, "notes_on_the_results": {"notes": ["The parameters are for atoms at rest. Velocities are for the γ ray of 77.3 keV. The splitting has the sign of eQVzz, for the ground level's tabulated quadrupole moment Q of +547 mb (Stone, IAEA, INDC(NDS)-0833, 2021). A site's number counts its element's sites in the structure's order.", "At Au1 the isomer shift comes out as +3.14 mm/s.", "At Au2 the isomer shift comes out as +2.20 mm/s.", "At Au2, a coarser mesh of k-points changes the quadrupole splitting by 0.05 mm/s.", "By Löwdin's projections in the DFT code, Au1's d orbitals hold 9.69 electrons, and dxy + dx²−y² − (dxz + dyz)/2 − dz² is −0.02, with z along the axis of Vzz; Au2's d orbitals hold 9.73 electrons, and dxy + dx²−y² − (dxz + dyz)/2 − dz² is +0.02, with z along the axis of Vzz. These counts move charge from anions to cations, so they compare only between sites with like neighbours, and to about 0.03 electron. A positive imbalance makes Vzz more positive, but uneven p orbitals, which aren't counted, often outweigh it.", "The isomer shift is against a source in Pt, from the density at the nucleus by a straight line that is fitted to the measured shifts of 12 sites. It misses those by nearly a fifth of their range, so the shift isn't given as a value."]}, "run_times": {"this_property": ["r²SCAN single point with electric field gradients (12 atoms, 1,120 k-points): 2.3 min on 4 vCPUs (Intel Xeon).", "r²SCAN single point with electric field gradients on a coarser k-mesh as a check (12 atoms, 480 k-points): 46 s on 4 vCPUs (Intel Xeon).", "r²SCAN single point (12 atoms, 480 k-points): 1.7 min on 4 vCPUs (Intel Xeon).", "Together these used 19 vCPU-minutes."]}}